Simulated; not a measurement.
{"formula": "GaMo4Te8", "space_group": "F-43m", "property": "electric field gradients and quadrupole couplings", "method": {"name": "r²SCAN+rVV10", "program": "dft", "known_error": "In our tests on 74 crystals, none a known magnet or with a U, 83 quadrupole couplings lay typically 10% from the measured ones, but small ones can be far off, and in four salts with nearly degenerate d orbitals Fe's Mössbauer splittings were mostly 1.6 to 3 times too large."}, "notes": ["The gradients are for atoms at rest. Vzz is the tensor's principal value of largest size. A coupling is the size of eQVzz/h, for the isotope's tabulated quadrupole moment Q (Stone, IAEA, INDC(NDS)-0833, 2021). A site's number counts its element's sites in the structure's order.", "Spin–orbit coupling is left out, which can move the gradients at and beside Te. In our tests it moved some heavy elements' by next to nothing, and Bi's in Bi₂Se₃ by over half.", "The remaining notes are on the crystal's structure and ground state.", "r²SCAN+rVV10 can choose the wrong magnetic order, or give one to a crystal that really has none."], "caution": "The crystal's structure or ground state is in some doubt; see the notes after the results.", "structure": {"cell": {"a": 10.927}, "sites": [["Ga", "4a", 0, 0, 0], ["Mo", "16e", 0.4022, 0.4022, 0.4022], ["Te", "16e", 0.1378, 0.1378, 0.1378], ["Te", "16e", 0.6369, 0.6369, 0.6369]], "relaxed_in": "r²SCAN+rVV10", "starting_structure": "a guess, made by putting other elements into another crystal's structure, and relaxing or resizing it with learned potentials"}, "values": {"sites": {"Ga": {"Vzz_1e21_V_per_m2": 0.36, "asymmetry": 0.57, "isotope": "69Ga", "quadrupole_coupling_size_MHz": 1.49, "highest_NQR_line_MHz": 0.783}, "Mo": {"Vzz_1e21_V_per_m2": -2.18, "asymmetry": 0.65, "isotope": "95Mo", "quadrupole_coupling_size_MHz": 1.16, "highest_NQR_line_MHz": 0.326}, "Te1": {"Vzz_1e21_V_per_m2": 17.5, "asymmetry": 0.03}, "Te2": {"Vzz_1e21_V_per_m2": -14.7, "asymmetry": 0.26}}}, "ground_state": {"method": "r²SCAN+rVV10", "program": "dft", "energy_above_hull_meV_per_atom": 14, "magnetic_order": "ferromagnetic", "kind_of_order_is_decided_in_this_method": false}, "notes_on_the_results": {"notes": ["By Löwdin's projections, Mo's d orbitals hold 5.42 electrons, and dxy + dx²−y² − (dxz + dyz)/2 − dz² is −0.07, with z along the axis of Vzz. These counts move charge from anions to cations, so they compare only between sites with like neighbours, and to about 0.03 electron. A positive imbalance makes Vzz more positive, but uneven p orbitals, which aren't counted, often outweigh it.", "The gradients are those of the magnetic state, whose order, uneven filling of the orbitals or slight distortion can give a site a gradient or an asymmetry that the structure's symmetry forbids. Where it makes a site's atoms differ, the largest is given. Vzz runs from −2.18 to −1.89 at Mo and from −14.7 to −13.6 at Te2. An NQR line leaves out the hyperfine field of that order, which would split it.", "The remaining notes are on the crystal's structure and ground state.", "The magnetic order is undecided, since no other order was obtained on this structure.", "A distortion to a lower symmetry strains the crystal by up to 0.9% and shifts atoms by up to 0.06 Å, which is averaged out in the structure that is given.", "In r²SCAN+rVV10, a gap as narrow as this crystal's is often half the real one, or less."]}, "run_times": {"this_property": ["r²SCAN+rVV10 single point with electric field gradients (13 atoms, 432 k-points, spin-polarised): 2.6 min on 16 vCPUs (Intel Xeon).", "r²SCAN+rVV10 single point (13 atoms, 432 k-points, spin-polarised): 3.6 min on 16 vCPUs (Intel Xeon).", "Together these used 1.7 vCPU-hours."]}}